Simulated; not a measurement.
{"material": "amorphous Hf₉₅Zr₅ oxide", "nominal_atomic_percent": {"Hf": 31.67, "O": 66.67, "Zr": 1.67}, "how_its_cells_were_made": "The learned potential PET-MAD-S 1.6 cooled 6 melts of about 99 atoms (starting temperature 4200 to 4500 K) at 93 to 290 K/ps, with its pressure corrected to DFT's, to 45% of their starting temperature, and then to 300 K in a few ps. VASP, in r²SCAN+rVV10 without spin, then relaxed each glass's atoms and volume at 0 K. Springs kept the hot anions from pairing. So fast a quench leaves more disorder than a real glass has, and the composition may really crystallise or unmix.", "cell": "Number 3 of 6. One cell's values scatter about the glass's.", "atoms_in_the_cell": {"Hf": 31, "O": 66, "Zr": 2}, "structure": {"method": "A learned potential's quench, last relaxed in r²SCAN+rVV10 by our DFT code.", "cubic_cell_side_angstrom": 10.669, "positions_angstrom": {"Hf": [[2.56, 3.05, 2.02], [8.33, 9.92, 3.02], [7.2, 3.27, 0.5], [3.34, 9.0, 2.0], [5.79, 0.39, 8.96], [9.18, 5.45, 5.47], [3.61, 1.8, 6.86], [4.24, 5.68, 6.27], [2.67, 4.29, 9.4], [10.33, 2.46, 1.44], [9.04, 7.95, 9.17], [9.24, 10.4, 6.0], [1.19, 6.5, 7.06], [6.46, 7.02, 4.13], [4.93, 3.45, 4.14], [10.54, 2.57, 6.28], [6.89, 2.84, 6.91], [6.38, 8.5, 0.55], [6.79, 8.32, 7.05], [1.87, 0.75, 4.29], [9.44, 1.02, 9.11], [6.03, 5.64, 8.96], [3.52, 8.76, 6.95], [4.58, 5.74, 1.11], [0.44, 8.01, 3.54], [9.58, 4.68, 8.73], [0.36, 9.44, 0.44], [0.75, 5.99, 0.74], [8.43, 5.98, 1.72], [5.59, 0.78, 1.78], [8.07, 2.56, 3.74]], "O": [[4.47, 10.28, 3.16], [8.64, 3.69, 2.04], [1.2, 1.56, 2.51], [8.4, 1.66, 5.76], [6.73, 9.26, 9.34], [3.31, 10.55, 5.81], [7.56, 6.89, 5.8], [9.92, 6.6, 7.87], [1.79, 2.92, 0.1], [0.0, 0.81, 4.91], [2.82, 5.39, 7.71], [4.01, 4.36, 2.51], [8.43, 4.26, 6.97], [9.44, 9.81, 9.88], [10.19, 2.82, 8.37], [5.77, 4.73, 7.23], [2.3, 9.89, 0.49], [3.69, 0.17, 8.63], [4.76, 7.51, 2.16], [8.11, 7.44, 0.27], [7.46, 6.9, 8.43], [5.35, 1.7, 5.6], [0.77, 4.15, 1.96], [5.25, 7.03, 10.31], [1.85, 8.29, 7.85], [7.23, 10.24, 1.34], [6.19, 1.6, 10.62], [9.5, 5.21, 0.12], [9.18, 1.2, 2.62], [0.16, 6.76, 5.19], [3.74, 1.63, 1.01], [7.46, 4.22, 9.37], [5.13, 5.56, 4.43], [4.81, 9.84, 0.63], [2.84, 7.17, 5.8], [1.75, 7.65, 1.83], [6.57, 5.19, 1.19], [10.22, 6.58, 2.37], [0.43, 0.84, 10.53], [3.83, 3.74, 5.82], [5.55, 10.0, 7.1], [8.67, 9.06, 7.43], [7.38, 8.02, 2.61], [5.3, 2.19, 8.02], [3.4, 2.11, 3.69], [0.14, 7.65, 10.28], [0.26, 4.61, 6.67], [8.03, 5.69, 3.72], [1.8, 2.11, 5.93], [6.82, 0.69, 3.57], [5.28, 8.3, 5.24], [10.06, 9.27, 2.1], [10.41, 0.59, 7.41], [6.8, 3.56, 4.95], [2.68, 5.5, 0.49], [9.73, 9.11, 4.5], [0.87, 5.19, 9.38], [2.64, 2.49, 8.51], [7.61, 1.19, 8.22], [9.67, 3.6, 4.62], [7.43, 9.66, 5.17], [4.93, 7.26, 7.59], [8.91, 2.3, 10.63], [1.93, 9.47, 3.58], [4.67, 4.46, 10.04], [6.22, 2.73, 2.39]], "Zr": [[5.51, 10.45, 4.95], [2.52, 1.07, 10.14]]}}, "density": {"method": "The volume that VASP's r²SCAN+rVV10 gave after the learned potential's quench.", "known_error": "It was 4% from the measured density (root mean square) in 45 oxide glasses and dense films.", "g_per_cm3": 9.26}, "thermal_conductivity": {"method": "Calculated by the harmonic theory of Allen and Feldman, in r²SCAN+rVV10 without spin, by our plane-wave PAW DFT code. That relaxed the cell's atoms again at its volume, to 0.003 eV/Å, and found its force constants by perturbation theory, at 500 eV and Γ. They were interpolated to 4×4×4 wavevectors, with the long-ranged forces of the Born charges. A mode's diffusivity sums its couplings to the others by the heat flux, and we gave that sum's delta function a Gaussian's standard deviation of 1.1 meV, which is four spacings of the lower half of the modes. The modes have Bose–Einstein statistics, and the structure is frozen at every temperature. Anharmonicity, the long free paths of sound waves, any electrons' heat and a film's interfaces are left out.", "known_error": "It usually reads low, and it failed its check on films. For about 55 bulk oxide glasses at room temperature, it gave a median 0.8 of the measured value, and 0.65 to 1.1 for eight in ten. About a quarter of those were measured as diffusivities, which we multiplied by our own heat capacities. For 19 oxide and nitride films the median was 0.8 too, but that range was 0.5 to 1.6, and it predicted the changes between one laboratory's films no better than assuming none. In–Zn and In–Ga–Zn oxides read 0.45 to 0.75, and no oxide of Hf or Zr could be checked. Other temperatures are nearly unchecked, and the cold values can be much lower still, as Si₃N₄'s was at 100 K.", "at_300_k_w_per_m_k": 0.874, "along_x_y_and_z_at_300_k_w_per_m_k": [0.913, 0.87, 0.839], "by_temperature_w_per_m_k": {"100 K": 0.418, "150 K": 0.584, "200 K": 0.712, "250 K": 0.806, "300 K": 0.874, "400 K": 0.958, "500 K": 1.0, "600 K": 1.03}}, "dielectric_response": {"method": "Perturbation theory in r²SCAN+rVV10 by our DFT code, on a shifted 2×2×2 mesh, with the ions' part from the harmonic modes at Γ. One soft mode can dominate that part in a cell.", "known_error": "These weren't themselves checked against measurements. In 356 oxide cells both constants were a median 2% above those of a method in VASP, whose static constant erred by about 25% against measured oxides. That one was 1.6 to 1.8 times too high for five of nine films with much La or Zr, and only 0.4 to 0.6 of the four highest measured constants, those of Nb₂O₅, SrTa₂O₆, LaLuO₃ and a bismuth borate.", "electronic_dielectric_constant": 4.41, "static_dielectric_constant": 20.6, "mean_born_charges_e": {"Hf": 5.03, "O": -2.51, "Zr": 4.91}}, "notes_on_the_results": {"remarks": ["1 of the 6 melts showed Bragg peaks at first, and ended amorphous only when cooled again, faster."]}, "run_times": ["r²SCAN+rVV10 relaxation, perturbation theory with a field and Allen–Feldman sums in our DFT code (99 atoms): 917 s on 16 vCPUs (AMD EPYC)."]}